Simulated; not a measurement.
{"title": "Infrared bands before and after a step.", "sort": "dissociative adsorption", "process": "epitaxy on Si from the vapour, or its doping, pretreatment or contamination", "equation": "SiH₄(g) → SiH₃* + H*", "surface": "Each dangling bond bears H, except at the reacting site. The site is two bonded surface atoms (Ge and Ge), which are bare. What it costs to uncover a site isn't counted. In the equation, * marks a group on the surface.", "molecules": ["silane"], "series": [{"what_changes": "the site's atoms", "here": "at two bonded surface atoms (bare Ge and bare Ge)"}, {"series": "dissociative adsorption, as the face changes (reaction: SiH₄(g) → SiH₃* + H*; crystal: Si; cover of the other sites: H; site's atoms: Ge and Ge)", "what_changes": "the face"}, {"what_changes": "the reaction", "here": "SiH₄(g) → SiH₃* + H*"}], "method": {"structures": "The slab has 5 atomic layers, and was built at the bulk's r²SCAN+rVV10 lattice constants. Its lowest layer is held, as is the underside's ending of H. The top's reconstruction and cover were chosen, and weren't tested against others. A learned potential (or in a few steps a rule) proposed the step's product, and r²SCAN+rVV10 in our DFT code relaxed it and the surface before the step. Lower forms may exist. The periodic cell is 11.53 by 10.87 Å at 90°, with about 10 Å of vacuum along z. For this record each method relaxed all but the 24 held atoms again, in that same cell, by our quasi-Newton optimiser on VASP's forces, to 0.015 eV/Å unless a doubt says otherwise.", "dft": "Plane-wave PAW DFT in VASP 6.6.1, with a cutoff of 520 eV, a 2×2 mesh of k-points shifted from Γ by 0.5 and 0.5 of a step, Gaussian smearing of 0.02 eV, a dipole correction, and no spin unless a note says so. A value is r²SCAN+rVV10's unless it names another method.", "vibrations": "Each method's force constants are from central differences of its forces, at ±0.03 Å, or ±0.015 Å for an H on C, N, O, F or another H. Only the atoms whose positions are listed move: the added and the reacting groups, some other groups whose bond to H the step stretches, shortens or turns, and some of the atoms that hold them. The others are held in place, and atoms that a translation of the slab relates share their constants.", "bands": "A band gathers nearby modes with one assignment, and gives their summed intensity and their mean wavenumber, weighted by the intensities of r²SCAN+rVV10's modes. Another method's modes, and those with every moving H replaced by D, are matched by overlap, and left out where that is poor. Modes under 300 cm⁻¹ aren't given, nor the slab's own, nor most that are dark because like groups move out of phase. A band's coupling is the kinetic energy that the held neighbours would have as free masses, as a share of its own. It's stated from 4%, where the band is less sure, and the band is left out from 8%, or from 30% for a ligand's own motion. Some that are given still lie among the slab's own phonons, and would mix with them.", "assignments": "Our code makes the assignments, by each bond's share of the potential energy and the bends' kinetic energies. Shares are rough for bends, and for bonds in a ring or a bridge, so a name with a share under half is unsure too. “On” lists a group's bonded neighbours, and a dash says nothing of a bond's order. Symmetric and antisymmetric compare a bridge's bonds to like atoms, and otherwise the like bonds of the atom that is named first. A force constant is the Cartesian one between the bond's two atoms, along the bond, and not a valence one.", "intensities": "An intensity is the usual double-harmonic one, per mole of cells, for only the named directions of the field. The normal one is from the slope of the whole cell's dipole, so it includes the slab's screening, and is that for a field in the vacuum. That slope is found from the forces in fields of ±0.1 V/Å. The in-plane one sums both directions, from PBEsol's Born charges by perturbation theory, with no dipole correction. These are rough on so few k-points, and what their sum misses zero by is taken off the slab's own heavy atoms. ", "anharmonicity": "“With anharmonicity” is an estimate for stretches of H, which takes each bond as a Morse oscillator whose exponent is from DFT's forces at ±0.06 Å, with one exponent for all of a carbon's H. It's rough for hydrogen-bonded groups."}, "known_errors": ["Against 31 measured bands of groups on semiconductors, r²SCAN+rVV10's wavenumbers (with anharmonicity for stretches of H, and otherwise harmonic) are a median 0.6% off, or 12 cm⁻¹, with 12 too high. 30 are within 6%, and the worst is 7% off. Of 23 differences of 20 cm⁻¹ or more between like bands, 23 have the right sign, and their median error is 30%. That passed our marks, which were a median of 2.5%, nine in ten within 6%, four signs in five, and differences to 50%.", "Intensities weren't checked on surfaces. In 21 measured bands of 8 small gases, r²SCAN+rVV10's are a median 18% off, and lie between 0.7 and 1.6 times the measured ones, which are themselves unsure by 10 to 20%.", "The former's intensities of over 10 km/mol changed by a median of under 1% (at most 87%).", "The former's intensities of over 10 km/mol changed by a median 3% (at most 25%).", "Wavenumbers are unscaled, and are for this one structure at rest, with its periodic images moving in phase. Overtones, Fermi resonances, line widths, temperature, other conformers and sites, and coupling to groups that are held are all left out."], "before_the_step": {"moving_atoms": "SiH", "modes_given": "3 of 6", "bands": [{"assignment": "Si–H stretch of SiH on Ge and two Si", "at": "Si4", "modes": 1, "harmonic_per_cm": {"r²SCAN+rVV10": 2129, "rev-vdW-DF2": 2049, "PBEsol": 2061}, "with_anharmonicity_per_cm": 2048, "harmonic_with_D_per_cm": 1531, "bond_Å": {"r²SCAN+rVV10": 1.497, "rev-vdW-DF2": 1.511, "PBEsol": 1.513}, "force_constant_eV_per_Å2": 15.6}, {"assignment": "bend of SiH on Ge and two Si", "at": "Si4", "modes": 2, "harmonic_per_cm": {"r²SCAN+rVV10": 620, "rev-vdW-DF2": 595, "PBEsol": 583}, "range_per_cm": [609, 639], "harmonic_with_D_per_cm": 459, "normal_intensity_km_per_mol": {"r²SCAN+rVV10": 1.3, "rev-vdW-DF2": 1.3, "PBEsol": 0.9}, "in_plane_intensity_km_per_mol": {"PBEsol": 510}}], "agreement": "rev-vdW-DF2's wavenumbers lie a mean 3.9% below r²SCAN+rVV10's. PBEsol's wavenumbers lie a mean 4.6% below r²SCAN+rVV10's.", "positions_Å": "Si4 1.92 2.67 13.63; H75 1.83 3.59 14.81"}, "after_the_step": {"moving_atoms": "Ge₂Si₂H₅", "modes_given": "15 of 27", "bands": [{"assignment": "antisymmetric Si–H stretch of SiH₃ on Ge", "at": "Si83", "modes": 1, "harmonic_per_cm": {"r²SCAN+rVV10": 2238, "rev-vdW-DF2": 2168, "PBEsol": 2161}, "with_anharmonicity_per_cm": 2161, "harmonic_with_D_per_cm": 1615, "normal_intensity_km_per_mol": {"r²SCAN+rVV10": 0.4, "rev-vdW-DF2": 0.2, "PBEsol": 0.0}, "bond_Å": {"r²SCAN+rVV10": 1.481, "rev-vdW-DF2": 1.492, "PBEsol": 1.497}, "force_constant_eV_per_Å2": 17.0}, {"assignment": "Si–H stretch of SiH₃ on Ge", "at": "Si83", "modes": 2, "harmonic_per_cm": {"r²SCAN+rVV10": 2210, "rev-vdW-DF2": 2137, "PBEsol": 2136}, "range_per_cm": [2197, 2214], "by_field_per_cm": {"normal": 2197, "in_plane": 2213}, "with_anharmonicity_per_cm": 2133, "harmonic_with_D_per_cm": 1588, "bond_Å": {"r²SCAN+rVV10": 1.486, "rev-vdW-DF2": 1.497, "PBEsol": 1.501}, "force_constant_eV_per_Å2": 16.6}, {"assignment": "Si–H stretch of SiH on Ge and two Si", "at": "Si4", "modes": 1, "harmonic_per_cm": {"r²SCAN+rVV10": 2149, "rev-vdW-DF2": 2072, "PBEsol": 2084}, "with_anharmonicity_per_cm": 2069, "harmonic_with_D_per_cm": 1545, "bond_Å": {"r²SCAN+rVV10": 1.494, "rev-vdW-DF2": 1.507, "PBEsol": 1.508}, "force_constant_eV_per_Å2": 15.9}, {"assignment": "Ge–H stretch of GeH on Ge and two Si", "at": "Ge5", "modes": 1, "harmonic_per_cm": {"r²SCAN+rVV10": 2060, "rev-vdW-DF2": 1967, "PBEsol": 1997}, "with_anharmonicity_per_cm": 1979, "harmonic_with_D_per_cm": 1466, "normal_intensity_km_per_mol": {"r²SCAN+rVV10": 12, "rev-vdW-DF2": 11, "PBEsol": 9.5}, "in_plane_intensity_km_per_mol": {"PBEsol": 120}, "bond_Å": {"r²SCAN+rVV10": 1.542, "rev-vdW-DF2": 1.557, "PBEsol": 1.55}, "force_constant_eV_per_Å2": 14.8}, {"assignment": "antisymmetric deformation of SiH₃ on Ge", "at": "Si83", "modes": 2, "harmonic_per_cm": {"r²SCAN+rVV10": 938, "rev-vdW-DF2": 905, "PBEsol": 883}, "harmonic_with_D_per_cm": 672}, {"assignment": "umbrella of SiH₃ on Ge", "at": "Si83", "modes": 1, "harmonic_per_cm": {"r²SCAN+rVV10": 862, "rev-vdW-DF2": 831, "PBEsol": 803}, "harmonic_with_D_per_cm": 637}, {"assignment": "bend of SiH on Ge and two Si", "at": "Si4", "modes": 2, "harmonic_per_cm": {"r²SCAN+rVV10": 629, "rev-vdW-DF2": 606, "PBEsol": 590}, "harmonic_with_D_per_cm": 472, "normal_intensity_km_per_mol": {"r²SCAN+rVV10": 1.6, "rev-vdW-DF2": 1.5, "PBEsol": 1.2}}, {"assignment": "bend of GeH on Ge and two Si", "at": "Ge5", "modes": 2, "harmonic_per_cm": {"r²SCAN+rVV10": 579, "rev-vdW-DF2": 556, "PBEsol": 548}, "harmonic_with_D_per_cm": 414, "normal_intensity_km_per_mol": {"r²SCAN+rVV10": 1.1, "rev-vdW-DF2": 1.1, "PBEsol": 0.8}}, {"assignment": "rock of SiH₃ on Ge", "at": "Si83", "modes": 2, "harmonic_per_cm": {"r²SCAN+rVV10": 519, "rev-vdW-DF2": 497, "PBEsol": 482}, "range_per_cm": [515, 523], "harmonic_with_D_per_cm": 386, "normal_intensity_km_per_mol": {"r²SCAN+rVV10": 1.2, "rev-vdW-DF2": 1.1, "PBEsol": 1.1}}, {"assignment": "Ge–Si stretch of SiH₃ on Ge", "at": "Si83", "modes": 1, "harmonic_per_cm": {"r²SCAN+rVV10": 341, "rev-vdW-DF2": 327, "PBEsol": 333}, "harmonic_with_D_per_cm": 329, "normal_intensity_km_per_mol": {"r²SCAN+rVV10": 0.0, "rev-vdW-DF2": 0.0, "PBEsol": 0.0}, "in_plane_intensity_km_per_mol": {"PBEsol": 0.3}, "bond_Å": {"r²SCAN+rVV10": 2.386, "rev-vdW-DF2": 2.402, "PBEsol": 2.386}, "force_constant_eV_per_Å2": 8.1}], "agreement": "rev-vdW-DF2's wavenumbers lie a mean 3.8% below r²SCAN+rVV10's, and it agrees on the order of 11 of 11 pairs of bands 20 to 200 cm⁻¹ apart. PBEsol's wavenumbers lie a mean 4.7% below r²SCAN+rVV10's, and it agrees on the order of 11 of 11 pairs of bands 20 to 200 cm⁻¹ apart.", "positions_Å": "Ge2 3.83 1.34 13.71; Si4 1.90 2.73 13.63; Ge5 5.80 2.75 13.64; H75 1.89 3.60 14.84; Si83 4.00 0.42 15.91; H84 5.81 3.64 14.90; H85 5.44 0.41 16.29; H86 3.28 1.36 16.80; H87 3.45 -0.94 16.09"}, "difference_spectrum": {"about": "r²SCAN+rVV10's harmonic spectrum of the moving groups alone, after the step less before, for a field along the normal, with Gaussian lines 20 cm⁻¹ wide at half height. These are its largest peaks above 1000 cm⁻¹ that come from the bands given, each as the km/mol of one line of the same height. A band that only shifts makes a loss beside a gain, though one of the two can be too low or too weak to be listed. Gases aren't included. Nor are any groups that were held, whose intensities can change by as much or more, as an adsorbate screens or turns them.", "peaks": [{"per_cm": 2197, "mostly": "Si–H stretch of SiH₃ on Ge"}, {"per_cm": 2150, "mostly": "Si–H stretch of SiH on Ge and two Si"}, {"per_cm": 2128, "mostly": "Si–H stretch of SiH on Ge and two Si"}, {"per_cm": 2060, "gain": 12, "mostly": "Ge–H stretch of GeH on Ge and two Si"}], "held_groups": "By PBEsol's forces in fields of ±0.1 V/Å, and with each bond as a local mode, the held bonds' stretches' summed normal intensity goes from 65 to 55 km/mol for 9 Si–H."}, "run_times": ["r²SCAN+rVV10 relaxation in VASP, after a rough warm-up in PBEsol, 2 runs (82 to 87 atoms): 347 to 776 s each on 32 vCPUs (AMD EPYC, Intel Xeon).", "r²SCAN+rVV10 force constants and dipole derivatives by finite differences in VASP, after a rough warm-up in PBEsol, 4 runs (82 to 87 atoms): 1,496 to 6,227 s each on 32 vCPUs (AMD EPYC).", "r²SCAN+rVV10 forces in two fields along the normal in VASP, after a rough warm-up in PBEsol, 2 runs (82 to 87 atoms): 427 to 462 s each on 32 vCPUs (AMD EPYC, Intel Xeon).", "rev-vdW-DF2 relaxation in VASP, after a rough warm-up in PBEsol, 2 runs (82 to 87 atoms): 658 to 711 s each on 16 vCPUs (AMD EPYC).", "rev-vdW-DF2 force constants and dipole derivatives by finite differences in VASP, after a rough warm-up in PBEsol, 3 runs (82 to 87 atoms): 2,779 to 7,825 s each on 16 vCPUs (AMD EPYC).", "rev-vdW-DF2 forces in two fields along the normal in VASP, after a rough warm-up in PBEsol, 2 runs (82 to 87 atoms): 529 to 872 s each on 16 vCPUs (AMD EPYC, Intel Xeon).", "PBEsol relaxation in VASP, after a rough warm-up in PBEsol, 2 runs (82 to 87 atoms): 304 to 452 s each on 16 vCPUs (AMD EPYC, Intel Xeon).", "PBEsol force constants and dipole derivatives by finite differences in VASP, after a rough warm-up in PBEsol, 3 runs (82 to 87 atoms): 1,174 to 2,908 s each on 16 vCPUs (AMD EPYC, Intel Xeon).", "PBEsol Born charges by perturbation theory in VASP, after a rough warm-up in PBEsol, 2 runs (82 to 87 atoms): 1,851 to 2,375 s each on 16 vCPUs (AMD EPYC).", "PBEsol forces in two fields along the normal in VASP, after a rough warm-up in PBEsol, 2 runs (82 to 87 atoms): 333 to 525 s each on 16 vCPUs (AMD EPYC)."]}